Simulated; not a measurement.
{"formula": "BiAlGeO5", "space_group": "Pbam", "property": "spin–orbit splittings at the band edges", "method": {"name": "r²SCAN with spin–orbit coupling", "program": "dft", "known_error": "In our tests on 11 semiconductors with no atom heavier than tellurium, r²SCAN's split-off energies were typically 5% under the measured ones (in Carrier and Wei, arXiv:cond-mat/0403409), while its gaps are usually too narrow, and its spin splittings have had only one test against measurement (Sakano et al., arXiv:1205.3005)."}, "notes": ["The bands, and so the gap, were made self-consistent with spin–orbit coupling, with no atom moved.", "The crystal has an inversion, which with time reversal keeps every level twofold, so no band's spins are split.", "Coordinates of k are in the reciprocal axes of the conventional cell.", "The remaining notes are on the crystal's structure and ground state.", "With spin–orbit coupling a gap in r²SCAN is usually too narrow, so it needn't be nearer the real one than the gap without."], "structure": {"cell": {"a": 7.456, "b": 8.382, "c": 5.747}, "sites": [["Bi", "4g", 0.1598, 0.3296, 0], ["Al", "4e", 0, 0, 0.2556], ["Ge", "4h", 0.121, 0.6425, 0.5], ["O", "4f", 0, 0.5, 0.2965], ["O", "4g", 0.1542, 0.0502, 0], ["O", "4h", 0.1527, 0.0744, 0.5], ["O", "8i", 0.1123, 0.7922, 0.2651]], "relaxed_in": "r²SCAN", "starting_structure": "a guess, made by putting other elements into another crystal's structure, and relaxing or resizing it with learned potentials"}, "values": {"r²SCAN_gap_without_the_coupling_eV": 2.62, "r²SCAN_gap_with_the_coupling_eV": 2.34, "valence_top_at": "zone-boundary point k = (0, 0, 0.5)", "conduction_bottom_at": "zone-boundary point k = (0, 0, 0.5)", "valence_spin_splitting_meV": 0, "valence_spin_splitting_coefficient_α_eV_Å": 0, "conduction_spin_splitting_meV": 0, "conduction_spin_splitting_coefficient_α_eV_Å": 0}, "ground_state": {"method": "r²SCAN", "program": "dft", "energy_above_hull_meV_per_atom": 13, "magnetic_order": "none"}, "notes_on_the_results": {"notes": ["Without the coupling, neither edge is a threefold level that lies clear of the other bands, so no split-off energy is given.", "The remaining notes are on the crystal's structure and ground state.", "Without spin–orbit coupling, a wide gap in r²SCAN of an oxide of Bi is typically within about 10% of the measured edge of absorption."]}, "run_times": {"this_property": ["r²SCAN+SOC single point with band energies (32 atoms, 24 k-points, with a search for the band edges over many further k-points): 25 s on 16 vCPUs (AMD EPYC)."]}}